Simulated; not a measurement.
{"formula": "La6NiGe2", "space_group": "P-62m", "property": "Bader charges", "method": {"name": "r²SCAN, with Bader's analysis of the density", "program": "our DFT code", "known_error": "In our tests on over 100 crystals, our DFT code's and VASP's mean charges of an element differed by 0.01 e in the median, and by about 0.3 e at most, in perchlorates, where our DFT code's match a calculation with all the electrons."}, "notes": ["Sites are numbered by element in the order of the structure's list, and are given only where an element's atoms differ by 0.05 e or more.", "A Bader charge is not an oxidation state: in a salt it's usually smaller, and in an alloy it also counts how the atoms share the space.", "Our own script averages the atoms' charges, and gives any maximum of the density on a bond between two like atoms of a non-metal or metalloid to those atoms.", "Electrons between the atoms, as in an electride, count as an atom's unless the density has a maximum there."], "values": {"mean_charges_e": {"La": 0.91, "Ni": -1.68, "Ge": -1.87}, "charges_of_unlike_sites_e": {"La1": 1.09, "La2": 0.72}, "mean_basin_volumes_Å3": {"La": 26.9, "Ni": 26.2, "Ge": 33.4}}, "structure": {"cell": {"a": 8.139, "c": 4.429}, "sites": [["La", "3f", 0.4383, 0, 0], ["La", "3g", 0.7695, 0, 0.5], ["Ni", "1a", 0, 0, 0], ["Ge", "2d", "1/3", "2/3", 0.5]], "relaxed_in": "r²SCAN", "starting_structure": "a calculated one from the Alexandria database"}, "ground_state": {"method": "r²SCAN", "program": "our DFT code", "energy_above_hull_meV_per_atom": 34, "magnetic_order": "none"}, "run_times": {"this_property": ["Our DFT code, r²SCAN single point with Bader charges (9 atoms, 396 k-points): 46 s on 4 vCPUs (AMD EPYC)."]}}